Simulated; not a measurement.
{"formula": "Sc3(SeO3)4F", "space_group": "P6_3", "property": "spin–orbit splittings at the band edges", "method": {"name": "r²SCAN with spin–orbit coupling", "program": "dft", "known_error": "In our tests on 11 semiconductors with no atom heavier than tellurium, r²SCAN's split-off energies were typically 5% under the measured ones (in Carrier and Wei, arXiv:cond-mat/0403409), while its gaps are usually too narrow, and its spin splittings have had only one test against measurement (Sakano et al., arXiv:1205.3005)."}, "notes": ["The bands, and so the gap, were made self-consistent with spin–orbit coupling, with no atom moved.", "Coordinates of k are in the reciprocal axes of the conventional cell.", "The remaining notes are on the crystal's structure and ground state.", "The gap in r²SCAN is typically 20 to 30% too narrow, by our tests."], "structure": {"cell": {"a": 9.66, "c": 6.783}, "sites": [["Sc", "6c", 0.0685, 0.5287, 0], ["Se", "2b", "1/3", "2/3", 0.599], ["Se", "6c", 0.1402, 0.3003, 0.2828], ["O", "6c", 0.0767, 0.719, 0.4577], ["O", "6c", 0.0984, 0.4551, 0.2926], ["O", "6c", 0.1107, 0.7553, 0.0685], ["O", "6c", 0.1544, 0.5378, 0.7103], ["F", "2b", "1/3", "2/3", 0.0327]], "relaxed_in": "r²SCAN", "starting_structure": "a guess, made by putting other elements into another crystal's structure, and relaxing or resizing it with learned potentials"}, "values": {"r²SCAN_gap_without_the_coupling_eV": 4.62, "r²SCAN_gap_with_the_coupling_eV": 4.6, "valence_top_at": "near k = (0, 0, 0.04)", "conduction_bottom_at": "near k = (0.5, 0, 0.25)", "valence_spin_splitting_meV": 6, "valence_spin_splitting_coefficient_α_eV_Å": 0.08, "conduction_spin_splitting_meV": 30}, "ground_state": {"method": "r²SCAN", "program": "dft", "energy_above_hull_meV_per_atom": 1, "magnetic_order": "none"}, "notes_on_the_results": {"notes": ["Without the coupling, the conduction edge at M has three levels within 69 meV. With it, the second pair of levels there lies 59 meV higher than the first, and the third 78 meV higher. The closest fit to one threefold level has a split-off energy of 29 meV. That doesn't count as a value, since unrelated levels can fit so small an energy by chance.", "Without the coupling, the valence edge isn't a threefold level that lies clear of the other bands, so it gets no split-off energy.", "Spins at the valence edge: the band's two branches lie 6.3 meV apart. The edge lies 0.039 Å⁻¹ from Γ, where time reversal makes them meet, and 1.3 meV higher than the band there. Near Γ they part by 2αk, with a linear coefficient α of 0.08 eV Å along [0 0 1] and next to nothing across it. The spins keep mostly to one axis, along [0 0 1]. Their component along it makes up 100% of their squared length, with each direction of k weighted by its splitting squared. Rashba's pattern makes up 0% of the spins' squared length, with the same weights.", "Spins at the conduction edge: the band's two branches lie 30 meV apart, with their spins along [0 0 1]. The edge is a valley away from the k-points at which time reversal makes them meet, so it has no linear coefficient. Of such points the band comes nearest to the edge at M, 6.4 meV higher, near which its branches part by 2αk, with α of 0.09 eV Å along [0 0 1], 0.07 roughly along [3 −2 0], and next to nothing at right angles to both."]}, "run_times": {"this_property": ["r²SCAN+SOC single point with band energies (40 atoms, 36 k-points, with a search for the band edges over many further k-points): 2.8 min on 16 vCPUs (AMD EPYC)."]}}